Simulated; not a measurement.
{"formula": "Ag3PtF7", "space_group": "Cm", "property": "phonon spectrum", "method": {"name": "harmonic phonons by finite displacements in r²SCAN", "program": "The DFT code for the forces and phonopy 4.13 for the interpolation, with our own scripts for the force constants and sums", "known_error": "In our tests of r²SCAN on insulators without moments, the highest optical frequency at Γ, without any longitudinal shift, was typically 1.3% from the measured one (91 crystals) and the entropy at 298 K 1.2% (62), with nine in ten within about 6 and 4%, but one soft polar mode was 30% too low."}, "notes": ["The force constants are from frozen waves at 6 distinct wavevectors, on a superlattice that is at least 11 Å across.", "The LO–TO splitting is from Born charges and ε∞ found by perturbation theory with r²SCAN.", "The optical frequencies at Γ are without the shift of the longitudinal modes.", "The sums over the modes are given whether or not the crystal survives to each temperature, and leave out anharmonicity and thermal expansion.", "An instability between the calculated wavevectors could be missed, as could a weak one to a uniform strain.", "The Debye temperature is that of a Debye spectrum with the same mean frequency, and can lie far from the usual one, which rests on the sound waves.", "The dispersion's lines are in the reciprocal axes of the conventional cell, and run from Γ up to the wave that doubles the primitive cell. A point with * is interpolated, which is least sure for the lowest branches, and can make a real mode imaginary. At ζ = 0 the longitudinal modes have their shift for that direction.", "Wavevectors q are in the reciprocal axes of the conventional cell.", "The values leave out spin–orbit coupling.", "The remaining notes are on the crystal's structure and ground state.", "r²SCAN puts Cu's and Ag's filled d levels too high, so such a compound's gap is typically 1 to 2 eV too narrow, and can close."], "caution": "Some of these results are doubtful; see the notes after them.", "structure": {"cell": {"a": 8.013, "b": 7.73, "c": 5.826, "beta": 118.15}, "sites": [["Ag", "2a", 0, 0, 0], ["Ag", "4b", 0.0078, 0.2309, 0.4014], ["Pt", "2a", 0.5022, 0, 0.9139], ["F", "2a", -0.0004, 0, 0.6179], ["F", "2a", 0.3703, 0, 0.1242], ["F", "2a", 0.6438, 0, 0.7187], ["F", "4b", 0.1605, 0.3144, 0.1427], ["F", "4b", 0.347, 0.1829, 0.6854]], "relaxed_in": "r²SCAN", "starting_structure": "a calculated one from the Alexandria database"}, "values": {"has_imaginary_modes": null, "highest_frequency_cm-1": 591, "optical_frequencies_at_gamma_cm-1": [35, 55, 59, 72, 75, 83, 90, 91, 103, 106, 110, 125, 150, 191, 205, 213, 218, 237, 248, 259, 278, 287, 339, 356, 526, 533, 538, 554, 568, 572], "highest_longitudinal_frequency_at_gamma_cm-1": 588, "frequencies_at_zone_boundary_cm-1": {"q = (0, 0, 1/2)": [17, 34, 41, 45, 48, 52, 70, 72, 77, 86, 88, 95, 99, 109, 127, 148, 190, 219, 220, 224, 242, 253, 259, 279, 282, 336, 368, 528, 535, 548, 554, 575, 591], "q = (1, 0, 1/2)": [22, 30, 53, 59, 70, 71, 72, 74, 77, 81, 95, 103, 109, 117, 127, 149, 182, 207, 222, 227, 236, 246, 262, 278, 284, 333, 362, 530, 534, 541, 558, 570, 572], "q = (1/2, 1/2, 1/2)": [26, 35, 39, 43, 47, 52, 55, 77, 89, 94, 98, 103, 112, 119, 135, 145, 189, 202, 223, 228, 241, 251, 259, 279, 281, 332, 365, 529, 533, 547, 557, 569, 583], "q = (1, 0, 0)": [28, 30, 40, 45, 52, 54, 72, 78, 85, 88, 102, 102, 109, 122, 144, 154, 190, 196, 226, 241, 242, 246, 255, 279, 280, 328, 356, 528, 540, 540, 555, 574, 583], "q = (1/2, 1/2, 0)": [31, 42, 46, 54, 58, 62, 72, 77, 79, 87, 93, 100, 106, 114, 132, 147, 197, 206, 220, 225, 241, 248, 258, 269, 292, 339, 356, 526, 535, 544, 555, 570, 586]}, "dispersion_cm-1": {"(ζ, 0, 0)": {"ζ = 0": [0, 0, 0, 35, 58, 59, 73, 75, 85, 91, 101, 105, 106, 124, 125, 151, 191, 205, 213, 219, 237, 248, 260, 279, 287, 339, 356, 533, 535, 541, 559, 572, 578], "ζ = 1/2*": [18, 30, 42, 51, 69, 69, 76, 77, 79, 84, 91, 101, 110, 116, 124, 152, 197, 197, 219, 228, 240, 249, 257, 277, 288, 336, 356, 530, 534, 542, 557, 576, 578], "ζ = 1": [28, 30, 40, 45, 52, 54, 72, 78, 85, 88, 102, 102, 109, 122, 144, 154, 190, 196, 226, 241, 242, 246, 255, 279, 280, 328, 356, 528, 540, 540, 555, 574, 583]}, "(0, ζ, 0)": {"ζ = 0": [0, 0, 0, 42, 55, 69, 71, 75, 83, 90, 99, 103, 110, 110, 126, 150, 191, 206, 213, 218, 237, 248, 259, 278, 300, 342, 356, 526, 538, 550, 554, 568, 588], "ζ = 1/2*": [26, 34, 41, 51, 57, 59, 64, 73, 82, 89, 96, 104, 106, 119, 140, 148, 193, 209, 221, 224, 240, 249, 256, 270, 292, 338, 356, 527, 536, 546, 555, 571, 585], "ζ = 1": [28, 30, 40, 45, 52, 54, 72, 78, 85, 88, 102, 102, 109, 122, 144, 154, 190, 196, 226, 241, 242, 246, 255, 279, 280, 328, 356, 528, 540, 540, 555, 574, 583]}, "(0, 0, ζ)": {"ζ = 0": [0, 0, 0, 35, 57, 59, 72, 75, 83, 91, 101, 105, 106, 111, 125, 152, 191, 205, 213, 219, 237, 248, 259, 281, 287, 339, 369, 526, 533, 550, 554, 572, 588], "ζ = 1/4*": [17, 25, 36, 46, 53, 56, 59, 73, 81, 84, 92, 101, 106, 113, 126, 151, 194, 212, 212, 221, 241, 250, 261, 280, 284, 338, 368, 527, 534, 549, 554, 573, 590], "ζ = 1/2": [17, 34, 41, 45, 48, 52, 70, 72, 77, 86, 88, 95, 99, 109, 127, 148, 190, 219, 220, 224, 242, 253, 259, 279, 282, 336, 368, 528, 535, 548, 554, 575, 591]}}, "density_of_states": {"bin_width_cm-1": 40, "percent_of_modes": [7, 18, 17, 7, 3, 9, 11, 3, 4, 2, 0, 0, 0, 12, 6]}, "mean_frequency_cm-1": 226, "mean_frequency_by_element_cm-1": {"Ag": 85, "Pt": 188, "F": 291}, "debye_temperature_of_the_mean_frequency_K": 433, "widest_gap_cm-1": 153, "branch_groups": [{"branches": 16, "range_cm-1": [0, 154], "kinetic_energy_percent": {"Ag": 54, "F": 33, "Pt": 13}}, {"branches": 7, "range_cm-1": [182, 262], "kinetic_energy_percent": {"F": 95}}, {"branches": 2, "range_cm-1": [269, 300], "kinetic_energy_percent": {"F": 90}}, {"branches": 1, "range_cm-1": [329, 342], "kinetic_energy_percent": {"F": 90}}, {"branches": 1, "range_cm-1": [356, 373], "kinetic_energy_percent": {"F": 90}}, {"branches": 6, "range_cm-1": [526, 591], "kinetic_energy_percent": {"F": 91}}], "zero_point_energy_meV_per_atom": 41.9, "vibrational_free_energy_meV_per_atom": {"50 K": 41, "100 K": 36, "200 K": 15, "298 K": -15, "600 K": -148, "1000 K": -381}, "vibrational_entropy_J_per_K_mol_atoms": {"50 K": 6.1, "100 K": 13.7, "200 K": 25.3, "298 K": 33.5, "600 K": 49.7, "1000 K": 62.1}, "isochoric_heat_capacity_J_per_K_mol_atoms": {"50 K": 8.3, "100 K": 13.8, "200 K": 19.4, "298 K": 21.8, "600 K": 24.0, "1000 K": 24.6}, "isochoric_specific_heat_at_298_K_J_per_g_K": 0.368, "mean_on_site_force_constant_N_per_m": {"Ag": 67, "Pt": 822, "F": 129}, "rms_displacement_along_one_axis_at_298_K_Å": null, "rms_displacement_along_one_axis_at_0_K_Å": null, "rms_displacement_by_axis_at_298_K_Å": null}, "ground_state": {"method": "r²SCAN", "program": "dft", "energy_above_hull_meV_per_atom": 22, "magnetic_order": "none"}, "notes_on_the_results": {"notes": ["The zone's boundary is listed only where a wave doubles the cell. The softest mode there has 57% of its kinetic energy on F and 43% on Ag. F moves furthest.", "A mode at Γ or on the zone's boundary is too soft, beside the calculation's noise, to be sure of its frequency or that it's real, so the displacements are unsettled and may be far off, and the sums at 50 to 200 K are less sure than the rest.", "The remaining notes are on the crystal's structure and ground state.", "The crystal's relaxation moved far from the starting structure."]}, "run_times": {"this_property": ["r²SCAN single point (11 atoms, 192 k-points): 26 s on 4 vCPUs (AMD EPYC).", "r²SCAN single point, 161 runs: from 8 s (11 atoms, 192 k-points) to 26 s (22 atoms, 96 k-points) on 16 vCPUs, summing to 48 min.", "r²SCAN DFPT permittivity and Born charges with their ground state (11 atoms, 100 k-points, further k-points of its own for the field's response): 28 s on 16 vCPUs (AMD EPYC).", "phonopy, phonon spectrum and thermal properties from given force constants (11 atoms): 4 s on 4 vCPUs (AMD EPYC).", "phonopy, phonon density of states from given force constants (11 atoms): 3 s on 4 vCPUs (AMD EPYC).", "phonopy, phonon dispersion from given force constants (11 atoms): 2 s on 4 vCPUs (AMD EPYC).", "Together these used 13 vCPU-hours."]}}